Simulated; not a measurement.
{"material": "amorphous SiO₂/largely crystalline HfO₂ with an oxide layer of 75% Ac and 25% Y", "family": "dipole layers between amorphous silica and largely crystalline hafnia", "design": {"dopant": "Y", "codopant": "Ac", "share": 75}, "added_cations_1e14_per_cm2": {"Ac": 5.44, "Y": 1.81}, "method": "Learned potentials made this structure. NEP89 quenched the two films, and PET-MAD relaxed them, and then, with every mass set to 25 u, melted the middle of the stack at 5000 K, held it at 3200 K for 4.5 ps, cooled it to 1400 K in 9 ps and then to 100 K, and relaxed it. r²SCAN at 500 eV (PAW, Γ point, dipole correction) then relaxed it for up to 12 steps, towards 0.12 eV/Å. Atoms tagged 0 stayed where the potentials put them, and those tagged 2 moved as one body. The undoped stacks' and crystalline oxides' values were calculated beforehand in the DFT code, with the same PAW files. A threshold shift is the vacuum step of a blank, which is the same stack with a layer of HfO₂, less this stack's.", "check_against_measurements": "This method missed its check: for six elements, differences between mean shifts were 0.32 V off, where 0.25 was allowed and predicting no change gives 0.44. That supports a large change's direction, and not its size. The other quantities are unchecked. No measured shift was compared for Ac. Measured with Y alone, in other stacks: −0.14 V for 0.1 nm of its oxide, and −0.22 V for 0.7 nm (Zheng et al., IEEE Transactions on Electron Devices, 2022).", "limits": "There is no silicon channel, gate metal or fixed charge, and the layer was put at the interface by hand. The potentials have no explicit long-range electrostatics. PET-MAD's energies favour large dipoles more than r²SCAN's do, so it probably exaggerates differences between layers. The slab's free faces can set its gap. The melt's height is fixed by an assumed volume for each oxide, which the added thickness mostly repeats.", "note": "This is one small glass. Its step scatters from glass to glass by 0.6 to 1.2 V, depending on the layer, so only the mean of many is a prediction. A state's shares are as the DFT code divides it among the atoms, and another division would give other shares.", "zero_of_the_shifts": "The blank only adds HfO₂ to HfO₂, which should shift nothing, yet its vacuum step lies 0.26 ± 0.05 V from that of the stack with no layer, for an unknown cause. So the zero of these shifts is unsure by about that much, and those from the blank were mostly more negative than the measured ones.", "threshold_shift_of_all_cells_V": {"mean": -0.555, "standard_error": 0.07, "cells": 128, "mean_from_the_stack_with_no_layer": -0.291}, "r2SCAN": {"vacuum_step_hafnia_less_silica_eV": -1.603, "slab_gap_eV": 3.785, "highest_filled_state_shares": {"O": 0.95, "Si": 0.03, "Hf": 0.01, "Ac": 0.01, "Y": 0.0}, "lowest_empty_state_shares": {"O": 0.42, "Si": 0.0, "Hf": 0.57, "Ac": 0.0, "Y": 0.0}, "threshold_shift_V": 0.264, "largest_force_left_eV_per_angstrom": 0.388, "dopants": {"Ac": {"effective_coordination_number": 6.34, "oxygen_bond_angstrom": 2.592, "share_of_its_oxygens_on_Si": 0.55, "share_of_its_oxygens_on_Hf": 0.48}, "Y": {"effective_coordination_number": 6.07, "oxygen_bond_angstrom": 2.294, "share_of_its_oxygens_on_Si": 0.45, "share_of_its_oxygens_on_Hf": 0.55}}, "Si_O_Si_bridges": 39, "oxygens_on_one_Si": 18, "O_O_bonds": 0}, "structure_from_the_learned_potentials": {"cell_angstrom": [10.5, 10.5, 30.0], "elements": "O Si O O O O Si O O O Si O O O Si O O Si O Si O Si O O O Si O Si Si O Si Si O O O O Si O O O O O Si O O O O O Si Si Si Si O O O O O O O O Si O O Si Si Si O O Si O Si O Hf O O O Hf Hf Hf O O O Hf Hf O O O Hf Hf O O Hf O O O O Hf O O Hf Hf Hf O O O O O O Hf O Hf O O O O O Hf O Hf Hf O Hf O Hf O O O O O O Hf O Hf O O O O O Hf Hf O O O O Ac O O Ac O O O O O Ac Y O Y Ac O O Ac Ac O O", "tags": "10101111011001011011101010001011110111000010000100101010010000010110110022222221112212211212111112211222112221112121212121212121221122121211121111111111111111111111", "positions_angstrom": [[0.756, 5.647, 11.54], [9.276, 6.598, 8.876], [8.154, 10.336, 11.06], [2.996, 5.014, 5.158], [9.462, 7.301, 12.818], [6.732, 0.823, 13.622], [1.831, 9.087, 12.164], [2.553, 1.809, 12.76], [1.563, 6.036, 6.889], [9.055, 6.486, 10.48], [1.071, 1.496, 12.39], [9.256, 2.443, 7.443], [2.486, 1.594, 8.883], [6.966, 2.162, 11.257], [8.118, 1.306, 7.332], [5.519, 6.655, 12.485], [3.254, 6.31, 11.043], [5.619, 5.34, 8.43], [5.702, 3.359, 13.281], [4.42, 9.539, 10.351], [3.293, 9.606, 11.57], [3.418, 9.474, 7.412], [4.575, 7.871, 18.499], [8.483, 7.932, 8.357], [8.195, 3.106, 13.349], [4.455, 5.193, 5.861], [5.246, 6.572, 5.499], [1.819, 4.564, 6.226], [0.652, 2.513, 19.716], [4.248, 5.209, 7.519], [3.916, 8.705, 17.27], [1.596, 2.723, 9.742], [5.582, 0.129, 10.519], [0.832, 10.365, 12.517], [0.328, 7.123, 8.822], [3.928, 0.862, 15.054], [9.609, 3.244, 14.198], [2.459, 3.838, 10.582], [0.644, 3.569, 8.73], [4.739, 2.2, 7.576], [10.146, 8.079, 6.448], [4.772, 8.794, 6.837], [6.814, 2.272, 12.877], [6.522, 4.073, 7.91], [7.016, 1.912, 6.298], [3.622, 9.763, 9.015], [6.17, 6.789, 7.957], [2.612, 4.888, 13.156], [5.922, 2.996, 6.819], [5.887, 7.631, 6.584], [7.093, 0.802, 10.335], [8.675, 8.676, 6.932], [9.246, 2.975, 15.772], [8.685, 10.321, 6.98], [0.69, 1.957, 10.874], [0.257, 4.085, 6.123], [2.465, 3.141, 6.747], [5.073, 8.068, 10.382], [2.119, 8.528, 7.266], [7.323, 1.287, 8.747], [10.026, 3.853, 7.576], [3.101, 0.407, 6.68], [5.366, 3.873, 5.559], [4.847, 6.602, 11.03], [0.922, 7.451, 7.328], [10.307, 6.949, 11.481], [0.826, 8.213, 11.228], [9.201, 5.213, 7.977], [2.292, 5.121, 11.59], [5.508, 5.451, 10.043], [3.167, 1.871, 7.427], [7.318, 8.254, 6.094], [9.753, 2.459, 23.312], [8.398, 9.463, 24.772], [3.148, 5.959, 24.782], [8.398, 5.959, 24.774], [9.766, 5.958, 23.305], [7.097, 4.206, 24.411], [9.766, 9.46, 23.304], [9.376, 6.085, 21.158], [4.263, 5.935, 21.231], [5.041, 9.66, 21.191], [1.851, 7.709, 24.412], [7.103, 7.71, 24.404], [2.695, 8.637, 20.368], [8.34, 0.723, 22.822], [5.948, 2.461, 24.84], [6.707, 0.601, 21.081], [8.43, 4.3, 20.683], [3.09, 4.202, 22.831], [9.828, 6.014, 16.706], [1.844, 0.711, 24.419], [1.895, 2.586, 20.782], [8.062, 8.223, 17.985], [9.14, 4.635, 18.736], [10.481, 7.491, 19.206], [2.978, 4.336, 20.746], [0.696, 2.459, 24.842], [5.619, 4.207, 23.027], [1.131, 7.709, 20.909], [4.792, 7.711, 20.456], [4.514, 5.96, 23.31], [0.37, 4.207, 23.029], [5.958, 5.964, 24.832], [0.812, 1.156, 18.864], [7.492, 5.682, 15.75], [3.102, 7.711, 22.828], [5.618, 0.713, 23.028], [4.502, 2.461, 23.319], [6.692, 4.82, 19.991], [8.625, 7.967, 20.215], [7.234, 2.47, 20.808], [5.959, 9.458, 24.834], [3.531, 1.925, 17.774], [5.629, 7.711, 23.016], [1.942, 3.074, 15.722], [7.097, 0.712, 24.411], [4.548, 3.732, 15.981], [4.513, 9.461, 23.312], [0.457, 5.672, 18.42], [3.14, 2.462, 24.8], [5.742, 3.211, 19.504], [8.341, 4.2, 22.823], [3.033, 3.88, 17.205], [0.707, 5.963, 24.836], [1.132, 3.713, 18.661], [3.147, 9.462, 24.784], [4.501, 2.608, 21.112], [0.37, 0.714, 23.028], [3.089, 0.723, 22.833], [8.272, 4.273, 16.933], [5.788, 0.911, 19.207], [1.845, 4.206, 24.418], [8.39, 2.461, 24.791], [10.071, 9.061, 21.199], [0.381, 7.71, 23.019], [7.871, 9.952, 20.015], [8.353, 7.712, 22.818], [6.86, 9.884, 18.123], [8.511, 7.564, 16.148], [7.3, 8.241, 14.619], [0.706, 9.457, 24.835], [4.019, 4.284, 19.039], [10.042, 8.474, 15.356], [1.236, 6.525, 14.873], [10.03, 4.766, 14.009], [2.27, 8.378, 13.53], [8.753, 9.768, 13.307], [5.216, 9.696, 16.869], [9.866, 2.796, 20.684], [1.587, 5.777, 20.348], [2.714, 9.677, 17.721], [10.493, 1.994, 13.564], [3.1, 0.528, 19.956], [5.433, 1.658, 16.5], [7.453, 0.54, 16.808], [3.624, 3.123, 14.03], [4.725, 9.28, 14.183], [2.001, 5.715, 17.134], [3.586, 7.97, 15.869], [7.479, 5.68, 13.328], [1.649, 0.84, 16.388], [6.716, 7.547, 20.339], [6.73, 3.238, 17.662]]}, "structure_after_r2SCAN": {"cell_angstrom": [10.5, 10.5, 30.0], "elements": "O Si O O O O Si O O O Si O O O Si O O Si O Si O Si O O O Si O Si Si O Si Si O O O O Si O O O O O Si O O O O O Si Si Si Si O O O O O O O O Si O O Si Si Si O O Si O Si O Hf O O O Hf Hf Hf O O O Hf Hf O O O Hf Hf O O Hf O O O O Hf O O Hf Hf Hf O O O O O O Hf O Hf O O O O O Hf O Hf Hf O Hf O Hf O O O O O O Hf O Hf O O O O O Hf Hf O O O O Ac O O Ac O O O O O Ac Y O Y Ac O O Ac Ac O O", "tags": "10101111011001011011101010001011110111000010000100101010010000010110110022222221112212211212111112211222112221112121212121212121221122121211121111111111111111111111", "positions_angstrom": [[0.831, 5.554, 11.451], [9.276, 6.598, 8.876], [8.166, 10.169, 11.034], [2.996, 5.014, 5.158], [9.596, 7.207, 12.796], [6.865, 0.966, 13.678], [1.928, 8.997, 12.124], [2.608, 1.758, 12.521], [1.563, 6.036, 6.889], [9.099, 6.442, 10.473], [1.112, 1.411, 12.285], [9.256, 2.443, 7.443], [2.486, 1.594, 8.883], [7.213, 2.089, 11.198], [8.118, 1.306, 7.332], [5.5, 6.71, 12.448], [3.288, 6.309, 10.924], [5.619, 5.34, 8.43], [5.858, 3.422, 12.997], [4.483, 9.53, 10.31], [3.376, 9.535, 11.532], [3.418, 9.474, 7.412], [5.4, 8.059, 18.222], [8.483, 7.932, 8.357], [8.351, 3.159, 13.306], [4.455, 5.193, 5.861], [5.246, 6.572, 5.499], [1.819, 4.564, 6.226], [1.236, 2.372, 19.619], [4.248, 5.209, 7.519], [4.436, 8.644, 16.996], [1.591, 2.705, 9.724], [5.616, 0.14, 10.514], [0.92, 10.274, 12.439], [0.328, 7.123, 8.822], [4.079, 0.719, 14.743], [9.79, 3.193, 14.135], [2.536, 3.797, 10.481], [0.644, 3.569, 8.73], [4.739, 2.2, 7.576], [10.146, 8.079, 6.448], [4.772, 8.794, 6.837], [7.006, 2.327, 12.782], [6.522, 4.073, 7.91], [7.016, 1.912, 6.298], [3.622, 9.763, 9.015], [6.17, 6.789, 7.957], [2.799, 4.804, 13.012], [5.922, 2.996, 6.819], [5.887, 7.631, 6.584], [7.178, 0.71, 10.322], [8.675, 8.676, 6.932], [9.5, 2.903, 15.701], [8.685, 10.321, 6.98], [0.648, 1.924, 10.809], [0.257, 4.085, 6.123], [2.465, 3.141, 6.747], [5.149, 8.062, 10.293], [2.119, 8.528, 7.266], [7.323, 1.287, 8.747], [10.026, 3.853, 7.576], [3.101, 0.407, 6.68], [5.366, 3.873, 5.559], [4.876, 6.616, 10.975], [0.922, 7.451, 7.328], [10.396, 6.866, 11.45], [0.942, 8.112, 11.185], [9.201, 5.213, 7.977], [2.38, 5.075, 11.482], [5.551, 5.438, 10.038], [3.167, 1.871, 7.427], [7.318, 8.254, 6.094], [10.325, 2.325, 22.972], [8.97, 9.329, 24.432], [3.719, 5.825, 24.442], [8.97, 5.825, 24.434], [10.338, 5.824, 22.965], [7.668, 4.073, 24.071], [10.338, 9.326, 22.963], [9.886, 5.89, 20.775], [4.865, 5.76, 20.891], [5.658, 9.5, 20.898], [2.423, 7.575, 24.072], [7.675, 7.576, 24.063], [3.333, 8.461, 20.038], [8.911, 0.589, 22.482], [6.52, 2.327, 24.5], [7.249, 0.492, 20.758], [8.988, 4.096, 20.31], [3.662, 4.068, 22.491], [10.186, 5.882, 16.695], [2.415, 0.577, 24.079], [2.448, 2.354, 20.712], [8.482, 8.043, 17.829], [9.987, 4.075, 18.504], [11.055, 7.368, 18.93], [3.519, 4.14, 20.383], [1.268, 2.325, 24.502], [6.19, 4.073, 22.687], [1.727, 7.616, 20.586], [5.415, 7.556, 20.178], [5.086, 5.826, 22.97], [0.942, 4.073, 22.689], [6.53, 5.83, 24.492], [1.309, 1.092, 18.666], [7.852, 5.501, 15.698], [3.674, 7.578, 22.488], [6.189, 0.579, 22.687], [5.073, 2.327, 22.979], [7.551, 4.566, 18.962], [9.171, 7.841, 19.896], [7.708, 2.419, 20.474], [6.531, 9.324, 24.493], [4.056, 1.794, 17.535], [6.2, 7.577, 22.676], [2.295, 2.965, 15.578], [7.668, 0.578, 24.071], [4.954, 3.55, 15.618], [5.085, 9.327, 22.971], [0.989, 5.48, 18.271], [3.711, 2.328, 24.46], [6.255, 2.99, 19.028], [8.912, 4.066, 22.483], [3.563, 3.697, 16.949], [1.278, 5.829, 24.496], [1.964, 3.632, 18.748], [3.719, 9.328, 24.444], [5.057, 2.492, 20.755], [0.942, 0.58, 22.688], [3.66, 0.589, 22.493], [8.578, 4.145, 16.973], [6.315, 0.757, 18.938], [2.417, 4.072, 24.078], [8.962, 2.327, 24.451], [10.618, 8.95, 20.891], [0.952, 7.576, 22.679], [8.337, 9.77, 19.734], [8.925, 7.578, 22.478], [7.235, 9.681, 17.816], [8.858, 7.352, 16.011], [7.53, 8.002, 14.521], [1.278, 9.323, 24.495], [4.655, 4.216, 18.711], [10.307, 8.356, 15.212], [1.503, 6.302, 14.742], [10.333, 4.661, 13.908], [2.411, 8.293, 13.477], [8.936, 9.685, 13.373], [5.612, 9.701, 16.44], [10.419, 2.619, 20.584], [2.157, 5.699, 20.204], [3.195, 9.52, 17.511], [10.573, 1.869, 13.491], [3.684, 0.399, 19.666], [5.907, 1.418, 15.896], [7.995, 0.145, 16.435], [3.805, 2.958, 13.782], [4.91, 9.016, 13.895], [2.444, 5.515, 16.952], [4.062, 7.737, 15.728], [7.537, 5.652, 13.274], [2.005, 0.68, 16.192], [7.312, 7.227, 20.143], [7.086, 2.794, 17.189]]}, "run_times": ["melt and quench of 2 cells with the learned potential PET-MAD, 64 runs (164 atoms): 2,298 to 8,428 s each on 4 vCPUs (AMD EPYC, Intel Xeon).", "r²SCAN relaxation, 128 runs (164 atoms): 363 to 3,059 s each on 16 vCPUs (AMD EPYC, Intel Xeon).", "HSE06 single point, 4 runs (164 atoms): 1,008 to 1,417 s each on 16 vCPUs (AMD EPYC, Intel Xeon)."]}